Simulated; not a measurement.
{"formula": "LiSrPaSe4", "space_group": "Imma", "property": "Bader charges", "method": {"name": "r²SCAN+rVV10, with Bader's analysis of the density", "program": "our DFT code", "known_error": "In our tests on over 100 crystals, our DFT code's and VASP's mean charges of an element differed by 0.01 e in the median, and by about 0.3 e at most, in perchlorates, where our DFT code's match a calculation with all the electrons."}, "notes": ["A Bader charge is not an oxidation state: in a salt it's usually smaller, and in an alloy it also counts how the atoms share the space.", "Our own script averages the atoms' charges, and gives any maximum of the density on a bond between two like atoms of a non-metal or metalloid to those atoms.", "The values leave out spin–orbit coupling.", "The remaining notes are on the crystal's structure and ground state.", "Few compounds of Pa have been made, so a missing competing phase is likelier than usual.", "The gap in r²SCAN+rVV10 is typically 20 to 30% too narrow, by our tests.", "With spin–orbit coupling a gap in r²SCAN+rVV10 is usually too narrow, so it needn't be nearer the real one than the gap without."], "structure": {"cell": {"a": 8.942, "b": 9.488, "c": 9.022}, "sites": [["Li", "4a", 0, 0, 0], ["Sr", "4e", 0, 0.25, 0.6574], ["Pa", "4c", 0.25, 0.25, 0.25], ["Se", "8h", 0, 0.0687, 0.292], ["Se", "8i", 0.1889, 0.25, 0.9598]], "relaxed_in": "r²SCAN+rVV10", "starting_structure": "a calculated one from the Alexandria database"}, "values": {"mean_charges_e": {"Li": 0.9, "Sr": 1.52, "Pa": 2.17, "Se": -1.15}, "mean_basin_volumes_Å3": {"Li": 4.1, "Sr": 19.0, "Pa": 20.6, "Se": 36.9}}, "ground_state": {"method": "r²SCAN+rVV10", "program": "our DFT code", "energy_above_hull_meV_per_atom": 44, "magnetic_order": "none"}, "run_times": {"this_property": ["Our DFT code, r²SCAN+rVV10 single point with Bader charges (14 atoms, 96 k-points): 78 s on 4 vCPUs (Intel Xeon)."]}}